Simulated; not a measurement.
{"formula": "SrMg14MnO16", "space_group": "Pmmm", "property": "orbital make-up of the electronic states", "method": {"name": "r²SCAN+U (U = 1.7 eV on Mn), with Löwdin's projections of the states", "program": "our DFT code", "known_error": "In our tests on eleven compounds of Cr to Ni, VASP's U, which acts on other orbitals than our DFT code's, gave the d states 1 to 9 points more of the valence edge, in one made the lowest empty state another band's, and moved the d states' centre up by up to 0.4 eV and the anion's p down by up to 0.6 in the five where those were compared, while another choice of orbitals often changes a share by 10 to 60% of itself."}, "notes": ["Our DFT code projects the states on free atoms' orbitals, made orthogonal by Löwdin's method, and our own script averages over energy, so counts and shares are approximate.", "A shell's centre is the mean energy of the middle 80% of its filled states, over all its element's atoms, and its marks are the means around their 10% and 90% points. Its count includes its share of the bonds, so a formally empty shell has one too.", "What a shell has below the lowest energy that is counted, as in the 2s bands of N, O and F, is left out, so its count can be short.", "Energies are from the valence-band top, and states are counted down to −12 eV. A shell may have gaps between its marks, so its centre is a mean and needn't be a level. Weight in a distant band can pull a mark far out, and the centre too.", "The U lowers the filled states of the shell that it acts on and raises the empty ones, so these figures depend on its size.", "The shares of the highest filled and the lowest empty state are means over any states that are degenerate with them. Those within 0.3 eV can differ, since a flatter band nearby can outweigh that state.", "The empty d shell of Sr is projected on for the shares, and not for the counts.", "The d shell of Sr is wide enough to take in part of the neighbours' states, so its weight in the filled states can be too high.", "The remaining notes are on the crystal's structure and ground state.", "In our tests on oxides of divalent Mn or Ni, the gap in r²SCAN with a U was mostly too narrow, by up to 1.8 eV.", "r²SCAN+U can choose the wrong magnetic order, or give one to a crystal that really has none."], "caution": "Some of these results are doubtful; see the notes after them.", "values": {"filled_shells": {"Mn 3d": {"electrons_per_atom": 5.2, "centre_eV": -3.0, "lower_mark_eV": -6.0, "upper_mark_eV": -0.5}, "O 2p": {"electrons_per_atom": 5.5, "centre_eV": -4.49, "lower_mark_eV": -6.3, "upper_mark_eV": -3.2}}, "shares_within_0.3_eV_of_the_valence_band_top_percent": {"Mn 3d": 54, "O 2p": 38, "Sr 4d": 1, "the rest": 7}, "shares_within_0.3_eV_of_the_conduction_band_bottom_percent": {"O 2p": 3, "Mn 3d": 1, "the rest": 96}, "shares_of_the_highest_filled_state_percent": {"Mn 3d": 53, "O 2p": 40, "Sr 4d": 1, "the rest": 6}, "shares_of_the_lowest_empty_state_percent": {"Mn 3d": 1, "the rest": 99}}, "structure": {"cell": {"a": 4.357, "b": 8.599, "c": 8.591}, "sites": [["Sr", "1a", 0, 0, 0], ["Mg", "1c", 0, 0, 0.5], ["Mg", "1g", 0, 0.5, 0.5], ["Mg", "2o", 0.5, 0.2583, 0], ["Mg", "2p", 0.5, 0.2513, 0.5], ["Mg", "2s", 0.5, 0, 0.2598], ["Mg", "2t", 0.5, 0.5, 0.2534], ["Mg", "4u", 0, 0.255, 0.2573], ["Mn", "1e", 0, 0.5, 0], ["O", "1b", 0.5, 0, 0], ["O", "1d", 0.5, 0, 0.5], ["O", "1f", 0.5, 0.5, 0], ["O", "1h", 0.5, 0.5, 0.5], ["O", "2m", 0, 0.2662, 0], ["O", "2n", 0, 0.2531, 0.5], ["O", "2q", 0, 0, 0.2722], ["O", "2r", 0, 0.5, 0.2625], ["O", "4v", 0.5, 0.2505, 0.2501]], "relaxed_in": "r²SCAN+U (U = 1.7 eV on Mn)", "starting_structure": "a calculated one from the Materials Project"}, "ground_state": {"method": "r²SCAN+U", "program": "our DFT code", "energy_above_hull_meV_per_atom": 111, "magnetic_order": "antiferromagnetic"}, "notes_on_the_results": {"notes": ["The rest of the states lies in shells that aren't named, such as most elements' outer s, or in no orbital, as between the atoms. At the conduction-band bottom it is so large that the named shells are a poor description. Most metals' empty p shells aren't projected on, so their neighbours' counts and shares take in part of that weight."]}, "run_times": {"this_property": ["Our DFT code, r²SCAN+U single point with density of states, 2 runs (64 atoms, 4×4×4 k-mesh, 8×8×8 k-mesh for the density of states, spin-polarised): 2.9 to 4.5 min each on 16 vCPUs (AMD EPYC).", "Of these, the runs added for the analysis of the shells (methods run: r²SCAN+U) used 47 vCPU-minutes.", "Of these, the runs added for the analysis of the band edges (methods run: r²SCAN+U) used 71 vCPU-minutes.", "A calculation may also rest on runs that weren't added for it."]}}